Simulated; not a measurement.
{"formula": "La3Cu2Al7", "space_group": "R-3m", "property": "orbital make-up of the electronic states", "method": {"name": "r²SCAN, with Löwdin's projections of the states", "program": "our DFT code", "known_error": "In our tests on 61 crystals, our DFT code and VASP agreed within 0.05 eV on a centre and 1 point on a share nine times in ten, but another choice of orbitals often changes a share by 10 to 60% of itself, and typically moves a centre by 0.1 eV, or by 0.3 for an early metal's d and 0.7 for a metal's p."}, "notes": ["Our DFT code projects the states on free atoms' orbitals, made orthogonal by Löwdin's method, and our own script averages over energy, so counts and shares are approximate.", "A shell's centre is the mean energy of the middle 80% of its filled states, over all its element's atoms, and its marks are the means around their 10% and 90% points. Its count includes its share of the bonds, so a formally empty shell has one too.", "Energies are from the Fermi level, and states are counted down to −12 eV, or −17 for La 5d and Al 3p. A shell may have gaps between its marks, so its centre is a mean and needn't be a level. Weight in a distant band can pull a mark far out, and the centre too.", "Densities of states are of both spins, and are converged to about 5%, except beside narrow peaks and in dips. Those at the Fermi level are averaged over about 0.1 eV, so beside a steep edge they take in its tail.", "The rest of the states lies in shells that aren't named, such as most elements' outer s, or in no orbital, as between the atoms. Most metals' empty p shells aren't projected on, so their neighbours' counts and shares take in part of that weight.", "The d shell of La is wide enough to take in part of the neighbours' states, so its weight in the filled states and at the Fermi level can be too high.", "The f shell of La is empty in the free atom, so its count is mixed in from other states, and its weight in the filled states and at the Fermi level depends much on the projection."], "values": {"filled_shells": {"La 5d": {"electrons_per_atom": 2.4, "centre_eV": -2.07, "lower_mark_eV": -5.8, "upper_mark_eV": -0.3}, "La 4f": {"electrons_per_atom": 0.2, "centre_eV": -1.44, "lower_mark_eV": -4.2, "upper_mark_eV": -0.2}, "Cu 3d": {"electrons_per_atom": 9.7, "centre_eV": -3.58, "lower_mark_eV": -4.4, "upper_mark_eV": -2.7}, "Al 3p": {"electrons_per_atom": 2.2, "centre_eV": -2.92, "lower_mark_eV": -7.0, "upper_mark_eV": -0.7}}, "states_at_the_fermi_level_per_eV_per_atom": 0.45, "mean_states_per_eV_per_atom_in_ranges_from_the_fermi_level": {"−1.5 to 0 eV": 0.52, "−0.3 to 0 eV": 0.43, "0 to 0.3 eV": 0.36, "0 to 1.5 eV": 0.5}, "shares_at_the_fermi_level_percent": {"La 5d": 44, "Al 3p": 38, "La 4f": 4, "Cu 3d": 3, "the rest": 11}, "states_at_the_fermi_level_per_eV_per_atom_of_its_element": {"La 5d": 0.79, "La 4f": 0.077, "Cu 3d": 0.073, "Al 3p": 0.3}}, "structure": {"cell": {"a": 5.638, "c": 26.174}, "sites": [["La", "3a", 0, 0, 0], ["La", "6c", 0, 0, 0.1428], ["Cu", "6c", 0, 0, 0.3357], ["Al", "3b", 0, 0, 0.5], ["Al", "18h", 0.1639, 0.8361, 0.2572]], "relaxed_in": "r²SCAN", "starting_structure": "a calculated one from the Open Quantum Materials Database"}, "ground_state": {"method": "r²SCAN", "program": "our DFT code", "energy_above_hull_meV_per_atom": 0, "magnetic_order": "none"}, "notes_on_the_results": {"notes": ["Within 1.5 eV of the Fermi level the density of states, per eV and atom and averaged over about 0.1 eV, is highest (0.84) at +1.15 eV. Within 1.5 eV of the Fermi level it is lowest (0.20) at +0.55 eV."]}, "run_times": {"this_property": ["Our DFT code, r²SCAN single point with density of states (12 atoms, 8×8×8 k-mesh, 14×14×14 k-mesh for the density of states): 30 s on 16 vCPUs (AMD EPYC)."]}}